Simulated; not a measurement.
{"formula": "Sr2Pt4SbAs3", "space_group": "P-4m2", "property": "electric field gradients and quadrupole couplings", "method": {"name": "r²SCAN", "program": "dft", "known_error": "In our tests on 74 crystals, 83 quadrupole couplings of various elements lay typically 10% from the measured ones, and within 25% four times in five, though small ones can be far off."}, "notes": ["The gradients are for atoms at rest. Vzz is the tensor's principal value of largest size. A coupling is the size of eQVzz/h, for the isotope's tabulated quadrupole moment Q (Stone, IAEA, INDC(NDS)-0833, 2021). A site's number counts its element's sites in the structure's order.", "Spin–orbit coupling is left out, which can move the gradients at and beside Pt and Sb. In our tests it moved some heavy elements' by next to nothing, and Bi's in Bi₂Se₃ by over half."], "caution": "Some of these results are doubtful; see the notes after them.", "structure": {"cell": {"a": 4.539, "c": 10.139}, "sites": [["Sr", "2g", 0, 0.5, 0.2408], ["Pt", "1a", 0, 0, 0], ["Pt", "1b", 0.5, 0.5, 0], ["Pt", "2g", 0, 0.5, 0.6323], ["Sb", "1c", 0.5, 0.5, 0.5], ["As", "1d", 0, 0, 0.5], ["As", "2g", 0, 0.5, 0.8769]], "relaxed_in": "r²SCAN", "starting_structure": "a calculated one from the Alexandria database"}, "values": {"sites": {"Sr": {"Vzz_1e21_V_per_m2": 0.55, "asymmetry": 0.6, "isotope": "87Sr", "quadrupole_coupling_size_MHz": 4.07, "highest_NQR_line_MHz": 0.658}, "Pt1": {"Vzz_1e21_V_per_m2": null}, "Pt2": {"Vzz_1e21_V_per_m2": null}, "Pt3": {"Vzz_1e21_V_per_m2": null}, "Sb": {"Vzz_1e21_V_per_m2": -14.5, "asymmetry": 0.0, "isotope": "121Sb", "quadrupole_coupling_size_MHz": 190, "highest_NQR_line_MHz": 57.1}, "As1": {"Vzz_1e21_V_per_m2": -10.0, "asymmetry": 0.0, "Vzz_axis": "along c", "isotope": "75As", "quadrupole_coupling_size_MHz": 75.2, "highest_NQR_line_MHz": 37.6}, "As2": {"Vzz_1e21_V_per_m2": 0.32, "asymmetry": 0.78, "Vzz_axis": "at right angles to c", "isotope": "75As", "quadrupole_coupling_size_MHz": 2.4, "highest_NQR_line_MHz": 1.32}}}, "ground_state": {"method": "r²SCAN", "program": "dft", "energy_above_hull_meV_per_atom": 103, "magnetic_order": "none"}, "notes_on_the_results": {"notes": ["In 10²¹ V/m², Vzz comes out as +1.23 (asymmetry 0.00) at Pt1, +2.01 (asymmetry 0.00) at Pt2 and +4.61 (asymmetry 0.68) at Pt3. That isn't given as a value, since it's what is left of large parts that cancel, on which our codes have disagreed.", "At As2, a coarser mesh of k-points changes the gradient by 13%.", "By Löwdin's projections, As1's p orbital along the axis of Vzz holds 1.27 electrons, and the two across it 1.09 each on average; As2's p orbital along the axis of Vzz holds 1.20 electrons, and the two across it 1.19 each on average. These counts move charge from anions to cations, so they compare only between sites with like neighbours, and to about 0.03 electron. In our tests an imbalance of under 0.2 electron followed the gradient poorly.", "At Sr and Sb, a coarser mesh of k-points may change the gradient by up to a quarter, or by 0.04 × 10²¹ V/m² where it is small."]}, "run_times": {"this_property": ["r²SCAN single point with electric field gradients, 2 runs (10 atoms): 33 s (968 k-points) and 55 s (1,960 k-points) on 16 vCPUs (Intel Xeon).", "r²SCAN single point (10 atoms, 432 k-points): 70 s on 4 vCPUs (Intel Xeon).", "Together these used 28 vCPU-minutes."]}}